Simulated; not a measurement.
{"formula": "La4PdC", "space_group": "C2/c", "property": "magnetic ground state among collinear orders", "method": {"name": "r²SCAN", "program": "dft", "known_error": "On metals with no moment on V to Ni or in an f shell in our tests, it told rightly whether a magnet has a net moment or is an antiferromagnet in 4 of 7, gave moments to 7 of 18 that have no magnetic order, and made weak magnets' moments several times too large. Its competing phases and elements may have used any of our builds. Put on one zero, their energies agreed within 0.13 meV per atom in nine of ten, but about one magnetic run in fifty ended in another state."}, "notes": ["The moments are spins alone, and a site's is that within a sphere whose radius is about 0.4 of its atom's shortest bond.", "A label such as La1 counts that element's sites, in the structure's order.", "The polarisation is averaged over about 0.1 eV."], "caution": "Some of these results are doubtful; see the notes after them.", "structure": {"cell": {"a": 8.198, "b": 14.821, "c": 6.701, "beta": 121.54}, "sites": [["La", "8f", 0.1582, 0.1975, 0.1697], ["La", "8f", 0.2361, 0.0466, 0.7086], ["Pd", "4e", 0, 0.6101, 0.25], ["C", "4e", 0, 0.0648, 0.25]], "relaxed_in": "r²SCAN", "starting_structure": "a calculated one from the Alexandria database"}, "values": {"magnetic_order": "ferromagnetic", "kind_of_order_is_decided_in_this_method": false, "net_moment_μB_per_formula_unit": 0.61, "magnetisation_T": 0.041, "site_moments_μB": {"La1": 0.06}, "spin_polarisation_at_fermi_level_percent": 15, "list_of_orders": [{"order": "parallel spins", "energy_meV_per_magnetic_atom": 0}, {"order": "no moments", "energy_meV_per_magnetic_atom": 15.1}]}, "ground_state": {"method": "r²SCAN", "program": "dft", "energy_above_hull_meV_per_atom": 91}, "notes_on_the_results": {"notes": ["A rougher run with slight opposed spins ended close enough in energy to parallel spins that those may not be the lowest, so the kind of order isn't decided.", "By their coarse meshes of k-points, the list's energies can be several meV off.", "DFT often gives a metal weak moments that the real one lacks, so this one's may not be real.", "This is the lowest state found from eight collinear starts. The list's distances and energies, per magnetic atom, are from rougher runs with fewer k-points, on the structure relaxed from parallel spins. With the two compared states relaxed and with the full k-points, the best other state lies 9.5 meV per magnetic atom higher. Most of the moment lies outside the spheres of the atoms that count as magnetic, so these energies aren't couplings between those atoms' spins. One rougher run, whose opposed spins are slight within the atomic spheres, ended 4.6 meV per magnetic atom above parallel spins, and isn't counted among the other states. So parallel spins may lead by less or not at all. The atoms that count as magnetic here are half of the La."]}}